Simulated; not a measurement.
{"formula": "Ba3Ag2Sn7", "space_group": "Cmmm", "property": "Mössbauer parameters", "of": {"nucleus": "119Sn"}, "method": {"name": "r²SCAN", "program": "dft", "known_error": "In our tests its isomer shifts missed 27 measured ones by 0.12 mm/s on average, and its splittings were typically a quarter off, and too large for tin(II)."}, "notes": ["The parameters are for atoms at rest. Velocities are for the γ ray of 23.87 keV. The splitting has the sign of eQVzz, for the excited level's tabulated quadrupole moment Q of −132 mb (Stone, IAEA, INDC(NDS)-0833, 2021). A site's number counts its element's sites in the structure's order.", "The isomer shift is against CaSnO₃ or SnO₂, from the density at the nucleus by a straight line that is fitted to the measured shifts of 27 sites. How well it ranks similar crystals hasn't been tested.", "Spin–orbit coupling is left out, which can move the gradients at and beside Sn. In our tests it moved some heavy elements' by next to nothing, and Bi's in Bi₂Se₃ by over half.", "Where the asymmetry is near 1, the signs and Vzz's axis say little."], "values": {"sites": {"Sn1": {"isomer_shift_mm_per_s": 2.79, "quadrupole_splitting_mm_per_s": -1.15, "Vzz_1e21_V_per_m2": 13.8, "asymmetry": 0.08, "Vzz_axis": "along b"}, "Sn2": {"isomer_shift_mm_per_s": 2.04, "quadrupole_splitting_mm_per_s": -1.08, "Vzz_1e21_V_per_m2": 11.8, "asymmetry": 0.8, "Vzz_axis": "along a"}, "Sn3": {"isomer_shift_mm_per_s": 2.41, "quadrupole_splitting_mm_per_s": -1.47, "Vzz_1e21_V_per_m2": 16.0, "asymmetry": 0.81, "Vzz_axis": "along c"}, "Sn4": {"isomer_shift_mm_per_s": 2.45, "quadrupole_splitting_mm_per_s": 1.26, "Vzz_1e21_V_per_m2": -14.1, "asymmetry": 0.7, "Vzz_axis": "along b"}}, "mean_isomer_shift_mm_per_s": 2.37}, "structure": {"cell": {"a": 4.853, "b": 29.986, "c": 4.993}, "sites": [["Ba", "2a", 0, 0, 0], ["Ba", "4j", 0, 0.319, 0.5], ["Ag", "4i", 0, 0.1314, 0], ["Sn", "2c", 0.5, 0, 0.5], ["Sn", "4i", 0, 0.2234, 0], ["Sn", "4i", 0, 0.4162, 0], ["Sn", "4j", 0, 0.0835, 0.5]], "relaxed_in": "r²SCAN", "starting_structure": "a calculated one from the Alexandria database"}, "ground_state": {"method": "r²SCAN", "program": "dft", "energy_above_hull_meV_per_atom": 86, "magnetic_order": "none"}, "notes_on_the_results": {"notes": ["By Löwdin's projections, Sn1's valence shell holds 1.57 s and 2.27 p electrons, of which the p orbital along the axis of Vzz holds 0.66 electrons, and the two across it 0.81 each on average; Sn3's valence shell holds 1.55 s and 2.68 p electrons, of which the p orbital along the axis of Vzz holds 0.75 electrons, and the two across it 0.96 each on average; Sn4's valence shell holds 1.56 s and 2.64 p electrons, of which the p orbital along the axis of Vzz holds 0.99 electrons, and the two across it 0.82 each on average. These counts move charge from anions to cations, so they compare only between sites with like neighbours, and to about 0.03 electron. In our tests such counts followed large changes of a gradient, but not always those of about 10%. In a few test crystals an s electron was worth about +3.6 mm/s of shift, and a p electron −0.4."]}, "run_times": {"this_property": ["r²SCAN single point with electric field gradients, 2 runs (12 atoms): 9 s (240 k-points) and 22 s (640 k-points) on 16 vCPUs (AMD EPYC).", "r²SCAN single point (12 atoms, 240 k-points): 29 s on 16 vCPUs (Intel Xeon).", "Together these used 16 vCPU-minutes."]}}